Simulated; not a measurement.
{"formula": "Tl3Ce2YS6", "space_group": "C2/m", "property": "Bader charges", "method": {"name": "r²SCAN+rVV10, with Bader's analysis of the density", "program": "our DFT code", "known_error": "In our tests on over 100 crystals, our DFT code's and VASP's mean charges of an element differed by 0.01 e in the median, and by about 0.3 e at most, in perchlorates, where our DFT code's match a calculation with all the electrons."}, "notes": ["A Bader charge is not an oxidation state: in a salt it's usually smaller, and in an alloy it also counts how the atoms share the space.", "Our own script averages the atoms' charges, and gives any maximum of the density on a bond between two like atoms of a non-metal or metalloid to those atoms.", "The values leave out spin–orbit coupling.", "The remaining notes are on the crystal's structure and ground state.", "r²SCAN leaves the 4f electron of trivalent Ce at the Fermi level, which can make an insulator a metal. A partly filled 4f shell has several states in r²SCAN, and a calculation can end in one that is up to 0.1 eV per atom above the lowest.", "Beside the open 4f shell of trivalent Ce, Eu or Yb, the gap in r²SCAN+rVV10 usually opens at the 4f levels, and was 4 to 8 times too narrow in our tests on five oxides.", "r²SCAN+rVV10 can choose the wrong magnetic order, or give one to a crystal that really has none."], "caution": "The crystal's structure or ground state is in some doubt; see the notes after the results.", "values": {"mean_charges_e": {"Tl": 0.6, "Ce": 1.87, "Y": 2.02, "S": -1.26}, "mean_basin_volumes_Å3": {"Tl": 30.5, "Ce": 20.4, "Y": 14.7, "S": 30.2}}, "structure": {"cell": {"a": 7.155, "b": 12.384, "c": 7.778, "beta": 107.83}, "sites": [["Tl", "2a", 0, 0, 0], ["Tl", "4g", 0, 0.3323, 0], ["Ce", "4h", 0, 0.1666, 0.5], ["Y", "2d", 0, 0.5, 0.5], ["S", "4i", 0.2455, 0, 0.7063], ["S", "8j", 0.2294, 0.3384, 0.7033]], "relaxed_in": "r²SCAN+rVV10", "starting_structure": "a calculated one from the Alexandria database"}, "ground_state": {"method": "r²SCAN+rVV10", "program": "our DFT code", "energy_above_hull_meV_per_atom": 3, "magnetic_order": "ferromagnetic", "kind_of_order_is_decided_in_this_method": false}, "notes_on_the_results": {"notes": ["The remaining notes are on the crystal's structure and ground state.", "The magnetic order is undecided, since the lowest states are too close to rank with confidence.", "The magnetic order is in doubt, since the runs that ranked the orders may have filled the orbitals differently."]}, "run_times": {"this_property": ["Our DFT code, r²SCAN+rVV10 single point with Bader charges (12 atoms, 135 k-points, spin-polarised): 38 s on 16 vCPUs (AMD EPYC)."]}}